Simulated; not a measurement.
{"formula": "TaPt4Zn3", "space_group": "P4/mmm", "property": "orbital make-up of the electronic states", "method": {"name": "r²SCAN, with Löwdin's projections of the states", "program": "our DFT code", "known_error": "In our tests on 61 crystals, our DFT code and VASP agreed within 0.05 eV on a centre and 1 point on a share nine times in ten, but another choice of orbitals often changes a share by 10 to 60% of itself, and typically moves a centre by 0.1 eV, or by 0.3 for an early metal's d and 0.7 for a metal's p."}, "notes": ["Our DFT code projects the states on free atoms' orbitals, made orthogonal by Löwdin's method, and our own script averages over energy, so counts and shares are approximate.", "A shell's centre is the mean energy of the middle 80% of its filled states, over all its element's atoms, and its marks are the means around their 10% and 90% points. Its count includes its share of the bonds, so a formally empty shell has one too.", "In our tests against measurement (in arXiv:1505.05245 and arXiv:2007.11150), r²SCAN put the d states of Zn and Cd 1.6 to 3.2 eV too high.", "Energies are from the Fermi level, and states are counted down to −12 eV, or −17 for Ta 5d and Zn 3d. A shell may have gaps between its marks, so its centre is a mean and needn't be a level. Weight in a distant band can pull a mark far out, and the centre too.", "Densities of states are of both spins, and are converged to about 5%, except beside narrow peaks and in dips. Those at the Fermi level are averaged over about 0.1 eV, so beside a steep edge they take in its tail.", "The rest of the states lies in shells that aren't named, such as most elements' outer s, or in no orbital, as between the atoms. Most metals' empty p shells aren't projected on, so their neighbours' counts and shares take in part of that weight.", "These states are calculated without spin–orbit coupling, which would split Pt 5d and Ta 5d."], "structure": {"cell": {"a": 2.847, "c": 14.476}, "sites": [["Ta", "1a", 0, 0, 0], ["Pt", "2h", 0.5, 0.5, 0.1348], ["Pt", "2h", 0.5, 0.5, 0.3791], ["Zn", "1b", 0, 0, 0.5], ["Zn", "2g", 0, 0, 0.26]], "relaxed_in": "r²SCAN", "starting_structure": "a calculated one from the Alexandria database"}, "values": {"filled_shells": {"Ta 5d": {"electrons_per_atom": 4.0, "centre_eV": -2.99, "lower_mark_eV": -6.0, "upper_mark_eV": -0.4}, "Pt 5d": {"electrons_per_atom": 9.2, "centre_eV": -3.76, "lower_mark_eV": -6.3, "upper_mark_eV": -1.8}, "Zn 3d": {"electrons_per_atom": 10.0, "centre_eV": -7.51, "lower_mark_eV": -8.0, "upper_mark_eV": -6.3}}, "states_at_the_fermi_level_per_eV_per_atom": 0.29, "mean_states_per_eV_per_atom_in_ranges_from_the_fermi_level": {"−1.5 to 0 eV": 0.41, "−0.3 to 0 eV": 0.32, "0 to 0.3 eV": 0.31, "0 to 1.5 eV": 0.37}, "shares_at_the_fermi_level_percent": {"Ta 5d": 33, "Pt 5d": 32, "Zn 3d": 1, "the rest": 34}, "states_at_the_fermi_level_per_eV_per_atom_of_its_element": {"Ta 5d": 0.77, "Pt 5d": 0.18, "Zn 3d": 0.008}}, "ground_state": {"method": "r²SCAN", "program": "our DFT code", "energy_above_hull_meV_per_atom": 9, "magnetic_order": "none"}, "notes_on_the_results": {"notes": ["Within 1.5 eV of the Fermi level the density of states, per eV and atom and averaged over about 0.1 eV, is highest (0.56) at +1.20 eV. Within 1.5 eV of the Fermi level it is lowest (0.29) at the Fermi level."]}, "run_times": {"this_property": ["Our DFT code, r²SCAN single point with density of states (8 atoms, 432 k-points, 2,645-point k-mesh for the density of states): 15 s on 16 vCPUs (AMD EPYC)."]}}